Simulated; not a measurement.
{"formula": "TlAg2AsCl6", "space_group": "R3", "property": "relaxed structure and formation energy", "method": {"name": "r²SCAN+rVV10", "program": "our DFT code"}, "notes": ["The values with spin–orbit coupling rest on a further run, with no atom moved. All the others leave it out. In our tests on six compounds, our DFT code and VASP differed by 0.01 eV per atom on average in the coupling's effect on the formation energy.", "The hull is built from a list of measured and predicted phases of these elements, in the same method. Most of those were relaxed by a learned potential and then loosely by DFT, which in a few left the potential's cell as it was.", "In our tests the cohesive energies of 22 transition metals missed by 0.4 eV per atom on average, and a compound carries its elements' errors in proportion.", "Without spin–orbit coupling, which lowers free atoms of Tl, Pb, Bi and Po, the cohesive energy is too high.", "A label such as Ag1 counts that element's sites, in the structure's order.", "The formation energy is relative to hcp Tl, fcc Ag, grey As and Cl₂ molecules.", "Our list of phases has no other structure of this formula, so none was compared.", "r²SCAN+rVV10 puts Cu's and Ag's filled d levels too high, so such a compound's gap is typically 1 to 2 eV too narrow, and can close."], "values": {"formation_energy_eV_per_atom": -0.81, "energy_above_hull_meV_per_atom": 69, "cohesive_energy_eV_per_atom": 2.77, "band_gap_eV": 2.69, "gap_is_direct": false, "least_direct_gap_eV": 2.75, "density_g_per_cm3": 4.55, "volume_Å3_per_atom": 25.82, "magnetic_order": "none", "formation_energy_with_spin_orbit_eV_per_atom": -0.789, "band_gap_with_spin_orbit_eV": 2.6, "least_direct_gap_with_spin_orbit_eV": 2.64, "dimensions_of_bonding": 3, "is_polar": true, "nearest_neighbours_Å": {"As–Cl": 2.42, "Ag–Cl": 2.61, "Tl–Cl": 3.11}, "neighbours": {"Tl": "6 Cl (3 at 3.11 and 3 at 3.24 Å) and 1 Ag at 3.39 Å [TlCl₆ octahedron, angles 80 to 107°]", "Ag1": "6 Cl (3 at 2.69 and 3 at 2.79 Å) and 1 Tl at 3.39 Å [AgCl₆ octahedron, angles 76 to 101°]", "Ag2": "6 Cl (3 at 2.61 and 3 at 2.93 Å) [AgCl₆ octahedron, uneven bonds, angles 70 to 102°]", "As": "6 Cl (3 at 2.42 and 3 at 2.62 Å) [AsCl₆ octahedron, angles 84 to 98°]", "Cl1": "2 Ag at 2.61 and 2.69 Å, 1 As at 2.62 Å and 1 Tl at 3.24 Å", "Cl2": "1 As at 2.42 Å, 2 Ag at 2.79 and 2.93 Å and 1 Tl at 3.11 Å"}, "lowest_mixture_of_other_formulas": [{"formula": "Tl3As2Cl9", "space_group": "P321", "share_of_atoms": 0.467, "formation_energy_eV_per_atom": -1.048, "structure_is_by_analogy": true}, {"formula": "AgCl", "space_group": "Fm-3m", "share_of_atoms": 0.4, "formation_energy_eV_per_atom": -0.673, "structure_is_from": "the Materials Project"}, {"formula": "AsCl3", "space_group": "P2_12_12_1", "share_of_atoms": 0.133, "formation_energy_eV_per_atom": -0.905, "structure_is_from": "the Materials Project"}], "energy_above_that_mixture_meV_per_atom": 69}, "structure": {"cell": {"a": 6.896, "c": 18.81}, "sites": [["Tl", "3a", 0, 0, 0], ["Ag", "3a", 0, 0, 0.1803], ["Ag", "3a", 0, 0, 0.7216], ["As", "3a", 0, 0, 0.528], ["Cl", "9b", 0.0059, 0.3159, 0.449], ["Cl", "9b", 0.0956, 0.7401, 0.2717]], "relaxed_in": "r²SCAN+rVV10", "before_relaxation": {"source": "a calculated one from the Alexandria database", "space_group": "P1", "cell": {"a": 7.017, "b": 7.039, "c": 8.141, "alpha": 90.06, "beta": 115.22, "gamma": 119.75}, "sites": [["Tl", "1a", 0, 0, 0], ["Ag", "1a", 0.4614, 0.2287, 0.6889], ["Ag", "1a", 0.6557, 0.8257, 0.4836], ["As", "1a", 0.9725, 0.4855, 0.4587], ["Cl", "1a", 0.1129, 0.2415, 0.6941], ["Cl", "1a", 0.1444, 0.4553, 0.2732], ["Cl", "1a", 0.4564, 0.8699, 0.6957], ["Cl", "1a", 0.5875, 0.1348, 0.2776], ["Cl", "1a", 0.821, 0.6926, 0.2773], ["Cl", "1a", 0.8297, 0.5829, 0.7007]]}}, "notes_on_the_results": {"notes": ["DFT reaches this structure both by itself and after a learned potential has taken the relaxation's first steps. No distortion of lower symmetry was looked for, except any that an order of spins or orbitals brings, so the crystal may be unstable against one.", "The crystal's relaxation began in space group P1 with 10 atoms in the primitive cell, and ended within 0.03 Å of the higher symmetry of space group R3.", "Through its 6 Cl, Tl shares a face with 1 Ag, edges with 3 Ag, and corners with 3 Ag and 6 As. Through its 6 Cl, Ag1 shares a face with 1 Tl, edges with 3 As, and corners with 3 Tl and 6 Ag (Ag–Cl–Ag 122 to 155°). Through its 6 Cl, Ag2 shares a face with 1 As, edges with 3 Tl, and corners with 6 Ag (Ag–Cl–Ag 122 to 155°) and 3 As. Through its 6 Cl, As shares a face with 1 Ag, edges with 3 Ag, and corners with 6 Tl and 3 Ag.", "No moments survive from a start with parallel spins.", "The band gap is indirect, from the zone-boundary point k = (0, 0.5, 1) to Γ. The least direct gap lies at Γ. Here k is in the reciprocal axes of the conventional cell."], "on_the_method": {"known_error": "On compounds with a large volume per atom in our tests, it missed measured formation enthalpies by 0.06 eV per atom and volumes by 1.7% on average. Its competing phases and elements may have used any of our builds. Put on one zero, their energies agreed within 0.13 meV per atom in nine of ten, but about one magnetic run in fifty ended in another state."}}, "run_times": {"relaxation_and_ground_state": ["The learned potential PET-MAD, first guess at the structure, which DFT may not use (10 atoms): 16 s on 4 vCPUs (AMD EPYC).", "Our DFT code, r²SCAN+rVV10 single point, 2 runs (10 atoms, 48 k-points, spin-polarised): 10 to 14 s each on 16 vCPUs (Intel Xeon).", "Our DFT code, r²SCAN+rVV10 single point (10 atoms, 3×3×3 k-mesh): 16 s on 4 vCPUs (Intel Xeon).", "Our DFT code, r²SCAN+rVV10 relaxation, 4 runs (10 atoms): from 6 s (3×3×3 k-mesh, 4 steps) to 46 s (48 k-points, 14 steps) on 16 vCPUs (Intel Xeon), summing to 85 s.", "Our DFT code, r²SCAN+rVV10 single point with band energies, 2 runs (10 atoms, 48 k-points): 7 s (bands at 28 k-points) and 27 s (bands at 113 k-points) on 16 vCPUs (Intel Xeon).", "Our DFT code, r²SCAN+rVV10+SOC single point with band energies (10 atoms, 3×3×3 k-mesh, bands at 12 k-points): 12 s on 16 vCPUs (Intel Xeon).", "Together these used 43 vCPU-minutes."]}}